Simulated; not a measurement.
{"reaction": "GaF(OH)2 → GaF(OH) + OH", "what": "Loss of OH from fluorodihydroxogallium as a radical, in the gas", "ligands": {"OH": "hydroxo"}, "about": "Each species is calculated as one uncharged molecule in vacuum, in its lowest form found, whatever its form in a real solid, liquid or vapour. Molecules are chosen to fill series, and some have never been made.", "series": ["Loss of OH from MF(OH)2 as a radical, in the gas", "Loss of X from GaFX2 as a radical, in the gas", "Loss of OH from Ga(OH)2Z as a radical, in the gas", "Loss of OH from Ga(OH)ₙF₃₋ₙ as a radical, in the gas"], "method": {"program": "The DFT code, in Gaussian basis sets, with all electrons and scalar relativity (X2C).", "structures": "Shapes, conformers and spins were searched with the learned potential OrbMol-v2. The lowest few of each spin were then relaxed in PBE0-D3(BJ), which also gave the harmonic vibrations. That used x2c-TZVPPall on C and H, and the energies' basis on other atoms.", "energies": "Single points on those structures, each with a search for lower electronic states, in x2c-TZVPPall (quadruple zeta from K on) with added diffuse functions, and with no counterpoise correction. Open shells are unrestricted, and so is a singlet where that lowers it. Each species has the spin that is lowest in ωB97M-V, which is the main method. ωB97M(2) is a double hybrid.", "CCSD(T)": "On restricted Hartree–Fock orbitals, in x2c-TZVPPall, plus MP2's change on going to x2c-QZVPPall with added diffuse functions. Hf to Hg instead have cc-pwCVTZ-PP and cc-pwCVQZ-PP, with core potentials. The valence is correlated, with any shells just under it, and the rest is frozen. It isn't extrapolated to a complete basis.", "thermal_terms": "An ideal gas at 1 bar, of rigid rotors with PBE0-D3(BJ)'s unscaled harmonic vibrations. The entropy of modes under about 100 cm⁻¹ is damped by Grimme's formula. Only one conformer counts, so entropies and free energies of floppy molecules are rough. All the methods share these terms, and the spin–orbit shift.", "charges_and_bond_orders": "Intrinsic charges and spin populations come from the DFT code's own form of intrinsic atomic orbitals, and bond orders are Wiberg–Mayer indices in similar orbitals.", "spin_orbit_coupling": "Only degenerate radicals' first-order lowering is counted, from their PBE0 orbitals, or for a free atom from the DFT code's built-in PBE atom."}, "check_against_measurements": "This reaction counts as unchecked, as the check had too few cases like it. On 36 measured main-group bond enthalpies (nearly all to H, halogens or alkyls, and none of them to Ga or In), ωB97M-V is off by a mean of 10 kJ/mol (3.1%), and passes the marks that were set beforehand.", "check_of_the_search": "Of 139 random reactions that were searched again, with 2.5 times the effort and other random starts, 0 of 263 species and 2 of 32 saddles came out over 4 kJ/mol lower. The largest fall in a barrier was 41 kJ/mol (13%). The reaction enthalpies moved by a mean of 0.1 kJ/mol (0.04%). That leaves out 1 whose repeat hadn't ended.", "products_less_reactants": {"enthalpy_at_298_K_kJ_per_mol": {"ωB97M-V": 415.0, "PBE0-D3(BJ)": 404.5, "r²SCAN-D4": 402.6, "ωB97M(2)": 423.2, "CCSD(T)": 428.9}, "agreement": "The 5 values agree on its sign. They span 26 kJ/mol, or 6% of ωB97M-V's.", "its_parts_kJ_per_mol": {"ωB97M-V electronic energy": 426.8, "spin–orbit shift": -0.8, "PBE0-D3(BJ) zero-point energy": -16.0, "heating to 298 K": 5.0}, "PBE0-D3(BJ)_entropy_at_298_K_J_per_mol_K": 161, "ωB97M-V_Gibbs_energy_at_1_bar_kJ_per_mol": {"298 K": 367, "500 K": 334, "700 K": 302}, "D3(BJ)_dispersion's_part_of_PBE0's_value_kJ_per_mol": 2.2}, "the_broken_bond_in_PBE0-D3(BJ)": {"ligand": "OH", "distances_Å": {"Ga–O": 1.753}, "bond_order": 0.9, "relaxed_force_constant_N_per_m": 418, "ligand's_intrinsic_charge_e": -0.41, "ligand's_Bader_charge_e": -0.6, "electronic_energy_to_part_the_unrelaxed_fragments_kJ_per_mol": 422, "their_relaxation_afterwards_kJ_per_mol": {"the rest": -7, "the ligand": 0}}, "ceilings_on_the_rate": {"method": "A rough ceiling, as no path was searched: the equilibrium constant, times the rate at which the two products would rejoin if every collision of hard spheres 5 Å across did so, and at most kT/h. A barrier to rejoining, a change of spin or the need to line up makes the real rate lower, perhaps by powers of ten. It's the forward rate alone, in the high-pressure limit, so a small molecule at a reactor's pressure can be far slower, and a surface far faster. The rates aren't checked against measurements, and an error of 10 kJ/mol changes one 8-fold at 300 °C. The methods share their entropies, whose error can be tenfold too, and isn't in the spread.", "200 °C": {"log10_of_the_rate_per_s": {"ωB97M-V": -27.4, "PBE0-D3(BJ)": -26.2, "r²SCAN-D4": -26.0, "ωB97M(2)": -28.3, "CCSD(T)": -28.9}, "spread_across_methods_in_powers_of_ten": 2.9, "in_ωB97M-V": {"set_by": "the products' parting", "ΔH_kJ_per_mol": 415, "log10_of_the_prefactor_of_exp(−ΔH/RT)_per_s": 18.4}}, "300 °C": {"log10_of_the_rate_per_s": {"ωB97M-V": -19.4, "PBE0-D3(BJ)": -18.5, "r²SCAN-D4": -18.3, "ωB97M(2)": -20.2, "CCSD(T)": -20.7}, "spread_across_methods_in_powers_of_ten": 2.4, "in_ωB97M-V": {"set_by": "the products' parting", "ΔH_kJ_per_mol": 414, "log10_of_the_prefactor_of_exp(−ΔH/RT)_per_s": 18.3}}, "400 °C": {"log10_of_the_rate_per_s": {"ωB97M-V": -13.9, "PBE0-D3(BJ)": -13.0, "r²SCAN-D4": -12.9, "ωB97M(2)": -14.5, "CCSD(T)": -14.9}, "spread_across_methods_in_powers_of_ten": 2.0, "in_ωB97M-V": {"set_by": "the products' parting", "ΔH_kJ_per_mol": 414, "log10_of_the_prefactor_of_exp(−ΔH/RT)_per_s": 18.3}}}, "species": [{"species": "GaF(OH)2", "name": "fluorodihydroxogallium", "formula": "H2FGaO2", "spin": "singlet", "starts_relaxed": {"by the learned potential": 32, "by DFT, until clearly higher": 4}, "in_PBE0-D3(BJ)": {"bonds_to_the_centre": [{"ligand": "F", "count": 1, "distances_Å": {"Ga–F": 1.746}, "bond_order": 0.67, "relaxed_force_constant_N_per_m": 403, "ligand's_intrinsic_charge_e": -0.57}, {"ligand": "OH", "count": 2, "distances_Å": {"Ga–O": 1.753}, "bond_order": 0.9, "relaxed_force_constant_N_per_m": 418, "ligand's_intrinsic_charge_e": -0.41}], "angles_degrees": {"F–Ga–O": [119], "O–Ga–O": [122]}, "centre's_charge_e": {"intrinsic": 1.4, "Bader": 1.94}, "dipole_moment_D": 0.62, "highest_filled_level_eV": -9.44, "orbital_gap_eV": 7.84, "zero_point_energy_kJ_per_mol": 77.5, "entropy_at_298_K_J_per_mol_K": 313, "strongest_harmonic_infrared_bands_[cm⁻¹,km/mol]": [[360, 197], [718, 84], [764, 146], [903, 128], [3906, 168]], "atoms_Å": "Ga 0.000 0.000 0.000; F -0.753 -0.627 -1.445; O 0.739 1.589 -0.045; H 0.673 2.005 -0.906; O -0.008 -0.981 1.452; H -0.456 -1.820 1.330"}}, {"species": "GaF(OH)", "name": "fluoro(hydroxo)gallium", "formula": "HFGaO", "spin": "doublet", "⟨S²⟩_in_ωB97M-V": 0.754, "starts_relaxed": {"by the learned potential": 24, "by DFT, until clearly higher": 4}, "in_PBE0-D3(BJ)": {"bonds_to_the_centre": [{"ligand": "F", "count": 1, "distances_Å": {"Ga–F": 1.753}, "bond_order": 0.74, "relaxed_force_constant_N_per_m": 379, "ligand's_intrinsic_charge_e": -0.55}, {"ligand": "OH", "count": 1, "distances_Å": {"Ga–O": 1.789}, "bond_order": 0.97, "relaxed_force_constant_N_per_m": 326, "ligand's_intrinsic_charge_e": -0.4}], "angles_degrees": {"F–Ga–O": [115]}, "centre's_charge_e": {"intrinsic": 0.95, "Bader": 1.3}, "centre's_intrinsic_spin_population": 0.73, "dipole_moment_D": 3.35, "highest_filled_level_eV": -7.12, "orbital_gap_eV": 3.31, "zero_point_energy_kJ_per_mol": 39.0, "entropy_at_298_K_J_per_mol_K": 291, "strongest_harmonic_infrared_bands_[cm⁻¹,km/mol]": [[312, 74], [632, 36], [671, 136], [823, 86], [3895, 82]], "atoms_Å": "Ga 0.000 0.000 0.000; F 1.344 -1.112 0.169; O 0.464 1.680 -0.404; H -0.282 2.277 -0.495"}}, {"species": "OH", "name": "hydroxyl radical", "formula": "HO", "smiles": "[OH]", "spin": "doublet", "⟨S²⟩_in_ωB97M-V": 0.753}], "run_times": ["search over shapes, conformers and spins, with the learned potential OrbMol-v2, 3 runs (2 to 6 atoms): 14 to 36 s each on 4 vCPUs (AMD EPYC, Intel Xeon).", "PBE0-D3(BJ) relaxations and vibrations, in the DFT code, 3 runs (2 to 6 atoms): 5 to 198 s each on 4 vCPUs (AMD EPYC).", "single points in four functionals, with PBE0's charges and bond orders, in the DFT code, 3 runs (2 to 6 atoms): 8 to 43 s each on 4 vCPUs (AMD EPYC).", "CCSD(T) in a triple-zeta basis, and MP2 in a quadruple-zeta one, in the DFT code (6 atoms): 18 s on 8 vCPUs (Intel Xeon).", "CCSD(T) in a triple-zeta basis, and MP2 in a quadruple-zeta one, in the DFT code, 2 runs (2 to 4 atoms): 3 to 23 s each on 4 vCPUs (AMD EPYC).", "PBE0-D3(BJ) single points of the two unrelaxed fragments, in the DFT code (4 atoms): 5 s on 4 vCPUs (AMD EPYC)."]}